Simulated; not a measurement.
{"formula": "Hf3Ir2Ga3", "space_group": "P-62m", "property": "electric field gradients and quadrupole couplings", "method": {"name": "r²SCAN", "program": "dft", "known_error": "These runs use's own PAW data, which differ from the ground state's."}, "notes": ["The gradients are for atoms at rest. Vzz is the tensor's principal value of largest size. A coupling is the size of eQVzz/h, for the isotope's tabulated quadrupole moment Q (Stone, IAEA, INDC(NDS)-0833, 2021).", "Spin–orbit coupling is left out, which can move the gradients at and beside Hf and Ir. In our tests it moved some heavy elements' by next to nothing, and Bi's in Bi₂Se₃ by over half."], "caution": "Some of these results are doubtful; see the notes after them.", "structure": {"cell": {"a": 7.193, "c": 3.19}, "sites": [["Hf", "3f", 0.4051, 0, 0], ["Ir", "2d", "1/3", "2/3", 0.5], ["Ga", "3g", 0.7686, 0, 0.5]], "relaxed_in": "r²SCAN", "starting_structure": "a calculated one from the Alexandria database"}, "values": {"sites": {"Hf": {"Vzz_1e21_V_per_m2": 27.2, "asymmetry": 0.38, "isotope": "177Hf", "quadrupole_coupling_size_MHz": 2213, "highest_NQR_line_MHz": 467}, "Ir": {"Vzz_1e21_V_per_m2": 24.1, "asymmetry": 0.0, "Vzz_axis": "along c", "isotope": "191Ir", "quadrupole_coupling_size_MHz": 476, "highest_NQR_line_MHz": 238}, "Ga": {"Vzz_1e21_V_per_m2": -6.78, "asymmetry": 0.03, "isotope": "69Ga", "quadrupole_coupling_size_MHz": 28.1, "highest_NQR_line_MHz": 14.0}}}, "ground_state": {"method": "r²SCAN", "program": "dft", "energy_above_hull_meV_per_atom": 108, "magnetic_order": "none"}, "notes_on_the_results": {"notes": ["By Löwdin's projections in the DFT code, Ir's d orbitals hold 7.97 electrons, and dxy + dx²−y² − (dxz + dyz)/2 − dz² is +0.08, with z along the axis of Vzz. These counts move charge from anions to cations, so they compare only between sites with like neighbours, and to about 0.03 electron. A positive imbalance makes Vzz more positive, but uneven p orbitals, which aren't counted, often outweigh it.", "The gradient at Ir is less sure than the known error says.", "At Hf and Ga, a coarser mesh of k-points may change the gradient by up to a quarter, or by 0.04 × 10²¹ V/m² where it is small."]}, "run_times": {"this_property": ["r²SCAN single point with electric field gradients (8 atoms, 3,744 k-points): 4.3 min on 4 vCPUs (Intel Xeon).", "r²SCAN single point with electric field gradients on a coarser k-mesh as a check (8 atoms, 1,620 k-points): 62 s on 4 vCPUs (Intel Xeon).", "r²SCAN single point (8 atoms, 735 k-points): 92 s on 4 vCPUs (Intel Xeon).", "Together these used 28 vCPU-minutes."]}}